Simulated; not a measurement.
{"formula": "BaO", "space_group": "Fm-3m", "property": "Seebeck coefficient against doping and temperature", "of": {"carriers": "holes"}, "method": {"name": "Boltzmann equation at a constant relaxation time, on r²SCAN's bands with spin–orbit coupling", "program": "The DFT code and BoltzTraP2 26.3.1", "known_error": "In our only tests with gaps over 1 eV in r²SCAN, on three oxides and TiCoSb, whose gaps reach 2.2 eV, it fell short of all 14 measured coefficients, typically by a third."}, "notes": ["BoltzTraP2 interpolated the bands from 183 k-points that symmetry leaves distinct, and misses further points near the edges by about 1 meV.", "Each mass is that of one parabolic band with as many holes and the same conductivity or Seebeck coefficient.", "While one sign of carrier conducts, the coefficient depends on how the relaxation time changes with energy, and not on its length. The second set of values has scattering in proportion to the density of states, which in doped crystals missed measurements by more, nearly always falling short, and sometimes had the wrong sign.", "Doping only moves the Fermi level in the static crystal's bands, which is crude at 10²¹ per cm³. Phonon drag and polarons are left out, and whether the crystal can be so doped or so heated isn't calculated.", "The remaining notes are on the crystal's structure and ground state.", "The gap in r²SCAN is typically 20 to 30% too narrow, by our tests."], "caution": "Some of these results are doubtful; see the notes after them.", "structure": {"cell": {"a": 5.544}, "sites": [["Ba", "4a", 0, 0, 0], ["O", "4b", 0.5, 0.5, 0.5]], "relaxed_in": "r²SCAN", "starting_structure": "a measured one from the Crystallography Open Database"}, "values": {"net_doping_per_cm3": [1e+18, 1e+19, 1e+20, 1e+21], "seebeck_coefficient_microvolt_per_K": {"300 K": [657, 459, 267, 109], "600 K": [764, 566, 369, 188], "900 K": [835, 637, 440, 252]}, "seebeck_coefficient_with_scattering_by_density_of_states_microvolt_per_K": {"300 K": [591, 393, 204, 59], "600 K": [689, 490, 295, 118], "900 K": [749, 551, 354, 168]}, "conductivity_over_relaxation_time_1e18_per_ohm_m_s": {"300 K": [0.026, 0.26, 2.6, 25], "600 K": [0.024, 0.24, 2.4, 22], "900 K": [0.021, 0.21, 2.1, 20]}, "fermi_level_below_the_valence_band_top_eV": {"300 K": [-0.13, -0.07, -0.01, 0.09], "600 K": [-0.32, -0.2, -0.08, 0.06], "900 K": [-0.54, -0.37, -0.19, 0.01]}, "conductivity_mass_in_electron_masses": {"300 K": [1.1, 1.1, 1.1, 1.1], "600 K": [1.2, 1.2, 1.2, 1.3], "900 K": [1.3, 1.3, 1.3, 1.4]}, "seebeck_mass_in_electron_masses": {"300 K": [3.6, 3.6, 3.6, 4.0], "600 K": [4.1, 4.1, 4.1, 4.3], "900 K": [4.7, 4.7, 4.7, 4.9]}, "highest_power_factor_over_relaxation_time_1e10_W_per_m_K2_s": {"300 K": 29, "600 K": 80, "900 K": 130}, "doping_at_that_power_factor_per_cm3": {"300 K": 1e+21, "600 K": 1e+21, "900 K": 1e+21}, "seebeck_coefficient_at_that_power_factor_microvolt_per_K": {"300 K": 109, "600 K": 188, "900 K": 252}, "gap_of_these_bands_eV": 2.34}, "ground_state": {"method": "r²SCAN", "program": "dft", "energy_above_hull_meV_per_atom": 0, "magnetic_order": "none"}, "notes_on_the_results": {"notes": ["The bands have a gap of 2.34 eV, against a gap of 2.38 eV without spin–orbit coupling.", "Within 0.3 eV of their top, the valence bands have maxima at X (3 valleys) and at X (3 valleys, 0.19 eV lower). Valleys with a barrier of under 15 meV between them count as one.", "The highest power factor is sought among the dopings of 10¹⁷ to 10²¹ per cm³ that give the coefficient the carriers' own sign, and leave the Fermi level within 0.5 eV of the gap. At 300, 600 and 900 K it is still rising at one of those limits."]}, "run_times": {"this_property": ["r²SCAN+SOC single point with band energies, 3 runs (2 atoms, 6×6×6 k-mesh): from 5 s (bands at 108 k-points) to 8 s (bands at 62 k-points) on 4 vCPUs, summing to 19 s.", "BoltzTraP2, band interpolation and Boltzmann transport (2 atoms, 4 bands, 183 irreducible k-points): 9 s on 4 vCPUs (Intel Xeon).", "BoltzTraP2, band interpolation and search for valleys (2 atoms, 4 bands, 183 irreducible k-points): 8 s on 4 vCPUs (Intel Xeon).", "Together these used 2.4 vCPU-minutes."]}}